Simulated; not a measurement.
{"formula": "Ni5Zn4Ga", "space_group": "P4/mmm", "property": "electric field gradients and quadrupole couplings", "method": {"name": "r²SCAN", "program": "our DFT code", "known_error": "In our tests on 74 crystals, 83 quadrupole couplings of various elements lay typically 10% from the measured ones, and within 25% four times in five, though small ones can be far off."}, "notes": ["The gradients are for atoms at rest. Vzz is the tensor's principal value of largest size. A coupling is the size of eQVzz/h, for the isotope's tabulated quadrupole moment Q (Stone, IAEA, INDC(NDS)-0833, 2021). A site's number counts its element's sites in the structure's order."], "caution": "Some of these results are doubtful; see the notes after them.", "values": {"sites": {"Ni1": {"Vzz_1e21_V_per_m2": 1.56, "asymmetry": 0.0, "isotope": "61Ni", "quadrupole_coupling_size_MHz": 6.13, "highest_NQR_line_MHz": 3.06}, "Ni2": {"Vzz_1e21_V_per_m2": 1.61, "asymmetry": 0.0, "isotope": "61Ni", "quadrupole_coupling_size_MHz": 6.3, "highest_NQR_line_MHz": 3.15}, "Ni3": {"Vzz_1e21_V_per_m2": 1.18, "asymmetry": 0.0, "isotope": "61Ni", "quadrupole_coupling_size_MHz": 4.63, "highest_NQR_line_MHz": 2.32}, "Zn1": {"Vzz_1e21_V_per_m2": -1.19, "asymmetry": 0.0, "isotope": "67Zn", "quadrupole_coupling_size_MHz": 3.52, "highest_NQR_line_MHz": 1.06}, "Zn2": {"Vzz_1e21_V_per_m2": -1.02, "asymmetry": 0.0, "isotope": "67Zn", "quadrupole_coupling_size_MHz": 3.01, "highest_NQR_line_MHz": 0.903}, "Ga": {"Vzz_1e21_V_per_m2": -2.76, "asymmetry": 0.0, "Vzz_axis": "along c", "isotope": "69Ga", "quadrupole_coupling_size_MHz": 11.4, "highest_NQR_line_MHz": 5.71}}}, "structure": {"cell": {"a": 2.704, "c": 15.923}, "sites": [["Ni", "1a", 0, 0, 0], ["Ni", "2g", 0, 0, 0.1992], ["Ni", "2g", 0, 0, 0.4015], ["Zn", "2h", 0.5, 0.5, 0.0995], ["Zn", "2h", 0.5, 0.5, 0.2986], ["Ga", "1d", 0.5, 0.5, 0.5]], "relaxed_in": "r²SCAN", "starting_structure": "a calculated one from the Alexandria database"}, "ground_state": {"method": "r²SCAN", "program": "our DFT code", "energy_above_hull_meV_per_atom": 12, "magnetic_order": "none"}, "notes_on_the_results": {"notes": ["By Löwdin's projections, Ga's p orbital along the axis of Vzz holds 1.04 electrons, and the two across it 0.81 each on average. These counts move charge from anions to cations, so they compare only between sites with like neighbours, and to about 0.03 electron. In our tests such counts followed large changes of a gradient, but not always those of about 10%.", "The gradient at Ni1, Ni2 and Ni3 is less sure than the known error says. In our repeats of gradients over 0.3 × 10²¹ V/m² that passed our other checks, our DFT code's and VASP's sizes differed by over a quarter at 17 of 48 sites of Ni and 12 of 44 of Ir, against 4% of all others.", "At Ni1, Ni2, Ni3, Zn1 and Zn2, a coarser mesh of k-points may change the gradient by up to a quarter, or by 0.04 × 10²¹ V/m² where it is small."]}, "run_times": {"this_property": ["Our DFT code, r²SCAN single point with electric field gradients, 2 runs (10 atoms): 16 s (1,734 k-points) and 22 s (3,528 k-points) on 16 vCPUs (AMD EPYC).", "Our DFT code, r²SCAN single point (10 atoms, 784 k-points): 52 s on 4 vCPUs (AMD EPYC).", "Together these used 14 vCPU-minutes."]}}